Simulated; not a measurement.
{"material": "amorphous Al₂Zr₂O₇ on monolayer MoTe₂", "family": "amorphous insulators on monolayer channels", "design": {"channel": "MoTe2", "host": "Zr", "guest": "Al", "share": 0.5, "nitrogen": 0}, "what": "one periodic stack of amorphous Al₂Zr₂O₇ and monolayer MoTe₂, with two interfaces", "formula": "Al28Mo12Zr28H8O102Te24", "method": "A stack is periodic, with one perfect trigonal prismatic sheet of 12 formula units between the two faces of a film of the insulator. The film was melted and quenched alone by the learned potential PET-MAD, with every mass set to 25 u, and four hydrogens on each face, which extra anions balance (two H₂O in an oxide). Restraints kept it within 21 Å, the anions apart, and each hydrogen on an anion near its face. That potential, with D3's dispersion, laid the sheet on the film and set the stack's height. Then r²SCAN+rVV10 relaxed its atoms for up to about eight steps at Γ, and r²SCAN at one other k-point lined up the sheet and the film's middle by the potentials at their atoms. The insulator's edges are medians over 6 cells of the glass alone, which PET-MAD quenched and r²SCAN relaxed. They are from PBE0 with 1/ε∞ of exact exchange, in one snapshot of PET-MAD's zero-point and 300 K vibrations. The sheet is cut from the 2H crystal, as r²SCAN+rVV10 relaxes that. Its edges are the free sheet's in HSE06, each moved as spin–orbit coupling moves r²SCAN's. The code is our DFT code, but for the crystal, the spin–orbit shifts and the glass's ε∞, which are VASP's.", "check_against_measurements": {"summary": "This method failed its check, against 20 barriers for holes by photoemission on MoS₂ and WS₂ of one or more layers. A change of insulator was 1.31 eV off (root mean square), where 0.5 was allowed and predicting no change gives 1.28. The values were 1.0 eV off, and the worst, one each of TiO₂ and ZnO, 2.5 eV. Three changes of channel on silica were 0.95 eV off, against 0.57. Six conduction edges by internal photoemission were from 0.4 eV too low to 1.4 eV too high. These figures are from before hydrogen was tethered to the anions in the melt. The channel's gap, which the barrier for electrons subtracts, is unchecked, as are the density, the permittivity and the bonds.", "properties": {}}, "caveats": ["The barriers rest on the dipoles of the film's faces, which the potential and the assumed amount of hydrogen set, and the standard errors leave that out. The potential feels no long-range field, and nothing keeps a film unpolarised. So a stack's barriers are for the film's middle, between faces whose own can differ by 2 eV. An insulator that is grown on a sheet may meet it quite differently, and its screening of the sheet's gap isn't included.", "A stack has a gap if r²SCAN gives it over 0.3 eV at its one k-point. The others are averaged in, and the mean is unsound if they are the majority.", "By our own rule, a cell is partly crystallised if its cations' strongest Bragg peak is over half a perfect crystal's. Glassy ones have 0.15 to 0.4 of it, and some lie between.", "The hybrid's gaps of these glasses can miss those of real films by about 2 eV either way. Silica's is 9.9 eV against a measured 8.9 (Afanas'ev and Stesmans, 2000).", "The quick quench leaves defects in some films, such as molecules of water, or silicon with under four anions."], "this_stack": {"electron_barrier_ev": 1.481, "hole_barrier_ev": 3.479, "r2scan_gap_at_one_k_point_ev": 1.519}, "mean_of_all_stacks": {"electron_barrier_ev": 1.435, "hole_barrier_ev": 3.525, "percent_with_a_gap": 100.0}, "partly_crystallised": false, "strongest_bragg_peak_of_the_cations": 0.178, "closest_pair_across_without_hydrogen": {"atoms": "Te–O", "angstrom": 2.93}, "hydrogens_on_no_anion": 0, "quench_ps": 14.1, "structure_from_learned_potential": {"lattice_angstrom": [[12.271, 0.0, 0.0], [-6.135, 10.627, 0.0], [0.0, 0.0, 27.063]], "sites_fractional": [["Mo", 0.1601, 0.6736, 0.0568], ["Te", 0.8262, 0.3394, 0.99], ["Te", 0.8272, 0.3403, 0.1231], ["Mo", 0.3267, 0.0073, 0.0582], ["Te", 0.994, 0.6738, 0.9904], ["Te", 0.9936, 0.6729, 0.1233], ["Mo", 0.1605, 0.173, 0.0568], ["Te", 0.8271, 0.8398, 0.991], ["Te", 0.8269, 0.84, 0.1241], ["Mo", 0.326, 0.5061, 0.057], ["Te", 0.9934, 0.1726, 0.9904], ["Te", 0.9942, 0.174, 0.1232], ["Mo", 0.4934, 0.8398, 0.0576], ["Te", 0.1592, 0.5061, 0.9907], ["Te", 0.1593, 0.5071, 0.1229], ["Mo", 0.4935, 0.3398, 0.0567], ["Te", 0.1609, 0.0057, 0.9909], ["Te", 0.1597, 0.0071, 0.1241], ["Mo", 0.6603, 0.6738, 0.0575], ["Te", 0.3265, 0.3396, 0.9904], ["Te", 0.3273, 0.3395, 0.123], ["Mo", 0.8269, 0.0064, 0.0573], ["Te", 0.494, 0.6734, 0.9913], ["Te", 0.4919, 0.6719, 0.1238], ["Mo", 0.6602, 0.1732, 0.0571], ["Te", 0.3272, 0.8422, 0.9917], ["Te", 0.3264, 0.8392, 0.1237], ["Mo", 0.8272, 0.5067, 0.0567], ["Te", 0.4923, 0.1714, 0.991], ["Te", 0.4945, 0.1745, 0.1236], ["Mo", 0.9939, 0.8402, 0.0575], ["Te", 0.6603, 0.5072, 0.9906], ["Te", 0.6602, 0.5064, 0.123], ["Mo", 0.993, 0.34, 0.0566], ["Te", 0.6599, 0.0059, 0.9908], ["Te", 0.6602, 0.0065, 0.1235], ["O", 0.6756, 0.3011, 0.563], ["Zr", 0.3224, 0.5119, 0.2867], ["O", 0.6162, 0.2259, 0.6556], ["O", 0.7983, 0.0733, 0.7248], ["O", 0.5923, 0.3023, 0.8692], ["O", 0.8291, 0.8607, 0.74], ["O", 0.9111, 0.0171, 0.4158], ["O", 0.8751, 0.6608, 0.5095], ["O", 0.6759, 0.8678, 0.6538], ["Zr", 0.6844, 0.4103, 0.6392], ["O", 0.074, 0.0724, 0.733], ["O", 0.1491, 0.5564, 0.466], ["O", 0.1405, 0.1975, 0.6285], ["Al", 0.2542, 0.53, 0.65], ["O", 0.5345, 0.6833, 0.5961], ["Zr", 0.6906, 0.8947, 0.578], ["Zr", 0.9632, 0.4318, 0.4368], ["O", 0.2215, 0.0023, 0.4942], ["Al", 0.7918, 0.6867, 0.6077], ["Zr", 0.1144, 0.0193, 0.4327], ["Al", 0.9907, 0.8811, 0.7394], ["O", 0.3675, 0.4699, 0.6643], ["Zr", 0.0631, 0.6649, 0.7662], ["Al", 0.0744, 0.0587, 0.6666], ["O", 0.0013, 0.153, 0.327], ["Al", 0.5621, 0.6642, 0.4371], ["Al", 0.8248, 0.7724, 0.5035], ["Al", 0.4913, 0.4391, 0.4873], ["Zr", 0.8161, 0.8175, 0.3851], ["O", 0.4165, 0.878, 0.7962], ["O", 0.7876, 0.9963, 0.8188], ["O", 0.2151, 0.1853, 0.3892], ["O", 0.482, 0.7594, 0.4387], ["O", 0.2994, 0.6853, 0.9015], ["Zr", 0.7214, 0.1397, 0.6707], ["Al", 0.2611, 0.1614, 0.5097], ["O", 0.4979, 0.8303, 0.3321], ["O", 0.0256, 0.6298, 0.6915], ["O", 0.7278, 0.7651, 0.4559], ["O", 0.0615, 0.9081, 0.6771], ["Al", 0.3692, 0.2144, 0.4071], ["O", 0.0271, 0.5722, 0.3833], ["Zr", 0.7821, 0.4711, 0.5283], ["O", 0.5644, 0.8996, 0.533], ["Zr", 0.0993, 0.7163, 0.6235], ["O", 0.8619, 0.4635, 0.6269], ["Al", 0.5955, 0.7726, 0.3237], ["O", 0.4904, 0.712, 0.8345], ["O", 0.7972, 0.235, 0.8123], ["O", 0.5265, 0.2788, 0.3877], ["O", 0.8155, 0.3033, 0.7126], ["Zr", 0.1329, 0.5158, 0.5418], ["Al", 0.2144, 0.936, 0.6993], ["O", 0.9913, 0.2911, 0.4327], ["O", 0.5038, 0.5957, 0.4968], ["O", 0.5504, 0.7856, 0.7349], ["O", 0.492, 0.9902, 0.4098], ["O", 0.2379, 0.699, 0.7496], ["Zr", 0.0727, 0.811, 0.5212], ["Zr", 0.3297, 0.3289, 0.6089], ["O", 0.6074, 0.4805, 0.3241], ["O", 0.1254, 0.5512, 0.6203], ["O", 0.3756, 0.6859, 0.6685], ["O", 0.2624, 0.3575, 0.7518], ["O", 0.6427, 0.4442, 0.482], ["O", 0.5174, 0.1206, 0.4832], ["O", 0.3281, 0.842, 0.4795], ["Al", 0.8559, 0.1432, 0.7875], ["O", 0.7198, 0.077, 0.6002], ["O", 0.5112, 0.6309, 0.2892], ["O", 0.5453, 0.0167, 0.6951], ["O", 0.9773, 0.8918, 0.4873], ["O", 0.1525, 0.0442, 0.3041], ["Zr", 0.9401, 0.1475, 0.4779], ["Zr", 0.4453, 0.5372, 0.8044], ["O", 0.6589, 0.666, 0.8044], ["O", 0.704, 0.4442, 0.7131], ["O", 0.7755, 0.7873, 0.5635], ["O", 0.9508, 0.7306, 0.6014], ["O", 0.5238, 0.4981, 0.4226], ["Al", 0.4347, 0.7885, 0.4984], ["Al", 0.4201, 0.5744, 0.5532], ["Al", 0.3134, 0.0379, 0.5969], ["O", 0.7102, 0.6537, 0.6664], ["O", 0.18, 0.8947, 0.583], ["O", 0.0116, 0.4777, 0.7661], ["O", 0.9323, 0.4479, 0.5097], ["O", 0.3336, 0.6505, 0.532], ["O", 0.2116, 0.5791, 0.3064], ["O", 0.1771, 0.7644, 0.8288], ["O", 0.0335, 0.2973, 0.5384], ["Al", 0.1552, 0.1826, 0.3265], ["O", 0.5639, 0.2219, 0.772], ["Zr", 0.6628, 0.1604, 0.4227], ["O", 0.3066, 0.1695, 0.5707], ["O", 0.3371, 0.0545, 0.838], ["O", 0.264, 0.467, 0.5875], ["Al", 0.4453, 0.8376, 0.3886], ["O", 0.5188, 0.5282, 0.736], ["Zr", 0.542, 0.6735, 0.6709], ["Zr", 0.9752, 0.4425, 0.6789], ["O", 0.0875, 0.7545, 0.4476], ["Zr", 0.9681, 0.1766, 0.5956], ["O", 0.9204, 0.7162, 0.7554], ["Al", 0.1364, 0.421, 0.7631], ["O", 0.7604, 0.9097, 0.3346], ["O", 0.0154, 0.8715, 0.3852], ["O", 0.4286, 0.4212, 0.551], ["Al", 0.2043, 0.7115, 0.4461], ["Zr", 0.66, 0.458, 0.4031], ["O", 0.1421, 0.4449, 0.6977], ["Al", 0.3958, 0.3802, 0.7122], ["O", 0.7613, 0.1261, 0.3765], ["Al", 0.8623, 0.0713, 0.3574], ["O", 0.7674, 0.5002, 0.8045], ["O", 0.1085, 0.6708, 0.5477], ["O", 0.6273, 0.7036, 0.375], ["O", 0.2655, 0.3389, 0.3064], ["O", 0.7041, 0.5312, 0.5833], ["Al", 0.2859, 0.9227, 0.8], ["O", 0.2528, 0.8317, 0.6677], ["O", 0.381, 0.2419, 0.7438], ["Al", 0.1606, 0.661, 0.3411], ["O", 0.214, 0.1768, 0.8241], ["O", 0.754, 0.1452, 0.4819], ["O", 0.2642, 0.5269, 0.8043], ["O", 0.9216, 0.2684, 0.6408], ["O", 0.9204, 0.0179, 0.6473], ["O", 0.2996, 0.0742, 0.6604], ["O", 0.0924, 0.7609, 0.3305], ["Zr", 0.4213, 0.2288, 0.8159], ["Zr", 0.401, 0.8372, 0.7156], ["Al", 0.145, 0.205, 0.7718], ["O", 0.4529, 0.0441, 0.583], ["Zr", 0.6602, 0.8295, 0.7961], ["O", 0.8281, 0.6397, 0.3918], ["O", 0.7724, 0.3672, 0.4217], ["Al", 0.9956, 0.7057, 0.3901], ["Al", 0.3808, 0.999, 0.4536], ["O", 0.865, 0.038, 0.5431], ["Al", 0.8069, 0.9494, 0.6943], ["O", 0.4478, 0.4018, 0.8386], ["Zr", 0.6076, 0.119, 0.5457], ["O", 0.3529, 0.9906, 0.7383], ["Al", 0.0648, 0.8901, 0.319], ["Zr", 0.3126, 0.7073, 0.8278], ["O", 0.2763, 0.746, 0.3875], ["O", 0.9002, 0.8143, 0.3043], ["Zr", 0.7532, 0.3438, 0.7753], ["O", 0.1163, 0.1469, 0.4871], ["O", 0.3776, 0.2742, 0.47], ["O", 0.2879, 0.4775, 0.2147], ["O", 0.301, 0.0477, 0.4119], ["O", 0.4621, 0.3304, 0.658], ["Zr", 0.4698, 0.1588, 0.7033], ["O", 0.0288, 0.2514, 0.7811], ["Zr", 0.7346, 0.6007, 0.7513], ["O", 0.1383, 0.8889, 0.7615], ["H", 0.5853, 0.5452, 0.3137], ["H", 0.8765, 0.8648, 0.2848], ["H", 0.534, 0.4011, 0.3159], ["H", 0.2227, 0.3916, 0.2097], ["H", 0.6373, 0.2565, 0.8731], ["H", 0.6541, 0.3902, 0.8616], ["H", 0.1794, 0.0934, 0.8375], ["H", 0.3674, 0.6763, 0.9147]]}, "structure_after_r2scan": {"lattice_angstrom": [[12.271, 0.0, 0.0], [-6.135, 10.627, 0.0], [0.0, 0.0, 27.063]], "sites_fractional": [["Mo", 0.1075, 0.6352, 0.0448], ["Te", 0.7739, 0.3006, 0.9794], ["Te", 0.7737, 0.3017, 0.1115], ["Mo", 0.2737, 0.9712, 0.046], ["Te", 0.9414, 0.6348, 0.9779], ["Te", 0.9413, 0.6356, 0.1113], ["Mo", 0.1062, 0.1344, 0.0449], ["Te", 0.775, 0.8028, 0.9783], ["Te", 0.775, 0.8025, 0.1114], ["Mo", 0.2729, 0.4683, 0.0454], ["Te", 0.9404, 0.1353, 0.9783], ["Te", 0.9401, 0.1344, 0.1117], ["Mo", 0.4411, 0.8039, 0.045], ["Te", 0.1051, 0.4667, 0.9789], ["Te", 0.107, 0.469, 0.1119], ["Mo", 0.4415, 0.3026, 0.0452], ["Te", 0.1075, 0.9688, 0.9785], ["Te", 0.1059, 0.9686, 0.1119], ["Mo", 0.6099, 0.6354, 0.0451], ["Te", 0.274, 0.3021, 0.9786], ["Te", 0.2733, 0.3011, 0.1109], ["Mo", 0.7734, 0.9687, 0.0448], ["Te", 0.443, 0.6356, 0.9805], ["Te", 0.4419, 0.6364, 0.1113], ["Mo", 0.6063, 0.1344, 0.0452], ["Te", 0.2738, 0.8059, 0.9795], ["Te", 0.2739, 0.8026, 0.1115], ["Mo", 0.7746, 0.469, 0.045], ["Te", 0.4397, 0.1354, 0.9787], ["Te", 0.4414, 0.1366, 0.1121], ["Mo", 0.9411, 0.8018, 0.0447], ["Te", 0.6079, 0.4678, 0.9788], ["Te", 0.6085, 0.4692, 0.1118], ["Mo", 0.9406, 0.301, 0.0455], ["Te", 0.6067, 0.9687, 0.978], ["Te", 0.6073, 0.9687, 0.1117], ["O", 0.6951, 0.3071, 0.5645], ["Zr", 0.3279, 0.5177, 0.2861], ["O", 0.63, 0.2413, 0.6588], ["O", 0.8102, 0.0845, 0.7267], ["O", 0.6442, 0.3411, 0.861], ["O", 0.8383, 0.8695, 0.7418], ["O", 0.9146, 0.0237, 0.4188], ["O", 0.8865, 0.6675, 0.512], ["O", 0.6863, 0.8687, 0.6563], ["Zr", 0.6927, 0.4271, 0.6462], ["O", 0.0801, 0.08, 0.7343], ["O", 0.1593, 0.5647, 0.4692], ["O", 0.1473, 0.2055, 0.6299], ["Al", 0.2644, 0.5378, 0.6523], ["O", 0.5446, 0.6879, 0.5994], ["Zr", 0.7014, 0.8993, 0.5811], ["Zr", 0.9745, 0.44, 0.4401], ["O", 0.2372, 0.0111, 0.4966], ["Al", 0.8055, 0.6924, 0.6092], ["Zr", 0.1292, 0.0272, 0.435], ["Al", 0.0069, 0.8998, 0.7407], ["O", 0.3788, 0.4788, 0.6662], ["Zr", 0.0573, 0.664, 0.7725], ["Al", 0.0823, 0.0682, 0.6676], ["O", 0.009, 0.1605, 0.3313], ["Al", 0.5737, 0.6736, 0.44], ["Al", 0.8377, 0.7802, 0.5056], ["Al", 0.4996, 0.4467, 0.4894], ["Zr", 0.8258, 0.8281, 0.387], ["O", 0.4275, 0.8858, 0.7991], ["O", 0.8033, 0.0037, 0.8202], ["O", 0.2266, 0.1932, 0.3916], ["O", 0.4935, 0.7689, 0.4416], ["O", 0.2663, 0.6506, 0.8958], ["Zr", 0.7339, 0.1552, 0.674], ["Al", 0.2728, 0.1696, 0.5126], ["O", 0.5077, 0.8386, 0.3348], ["O", 0.0413, 0.6395, 0.6966], ["O", 0.7398, 0.773, 0.4584], ["O", 0.0775, 0.9222, 0.6781], ["Al", 0.3819, 0.2233, 0.4089], ["O", 0.0378, 0.581, 0.3866], ["Zr", 0.7895, 0.4751, 0.5297], ["O", 0.5759, 0.9073, 0.5363], ["Zr", 0.1123, 0.7256, 0.6279], ["O", 0.8685, 0.4775, 0.6371], ["Al", 0.6022, 0.7774, 0.3262], ["O", 0.5036, 0.7183, 0.8362], ["O", 0.8168, 0.2442, 0.8161], ["O", 0.541, 0.2847, 0.3919], ["O", 0.825, 0.3136, 0.7187], ["Zr", 0.143, 0.5246, 0.5452], ["Al", 0.2279, 0.9476, 0.7026], ["O", 0.002, 0.2989, 0.436], ["O", 0.516, 0.6048, 0.4997], ["O", 0.5657, 0.7969, 0.7381], ["O", 0.5002, 0.9982, 0.4128], ["O", 0.2496, 0.7044, 0.7533], ["Zr", 0.0844, 0.8185, 0.5253], ["Zr", 0.3365, 0.3365, 0.6113], ["O", 0.6162, 0.4898, 0.327], ["O", 0.1354, 0.5602, 0.6239], ["O", 0.3869, 0.6932, 0.6718], ["O", 0.2715, 0.3579, 0.7514], ["O", 0.6502, 0.4516, 0.4845], ["O", 0.5274, 0.128, 0.4866], ["O", 0.3383, 0.8493, 0.4828], ["Al", 0.8717, 0.1515, 0.7897], ["O", 0.7375, 0.0852, 0.604], ["O", 0.518, 0.6339, 0.2932], ["O", 0.558, 0.028, 0.6974], ["O", 0.991, 0.9003, 0.4908], ["O", 0.1604, 0.0525, 0.3077], ["Zr", 0.9495, 0.1531, 0.4803], ["Zr", 0.4639, 0.5454, 0.8078], ["O", 0.6781, 0.6709, 0.8061], ["O", 0.6942, 0.4428, 0.722], ["O", 0.7866, 0.7928, 0.566], ["O", 0.9652, 0.74, 0.6027], ["O", 0.5332, 0.5062, 0.4251], ["Al", 0.4458, 0.797, 0.5014], ["Al", 0.4303, 0.5818, 0.5558], ["Al", 0.3285, 0.0476, 0.6001], ["O", 0.7264, 0.6508, 0.6691], ["O", 0.1946, 0.9042, 0.5862], ["O", 0.0331, 0.4833, 0.7676], ["O", 0.9453, 0.4582, 0.5131], ["O", 0.3447, 0.6583, 0.5345], ["O", 0.2205, 0.588, 0.3085], ["O", 0.1842, 0.7712, 0.8295], ["O", 0.0398, 0.3018, 0.5414], ["Al", 0.1632, 0.1915, 0.3295], ["O", 0.5773, 0.2226, 0.7767], ["Zr", 0.6691, 0.1705, 0.4251], ["O", 0.3173, 0.177, 0.5737], ["O", 0.3512, 0.0612, 0.8422], ["O", 0.2727, 0.4754, 0.5901], ["Al", 0.4553, 0.8461, 0.3912], ["O", 0.5286, 0.541, 0.7375], ["Zr", 0.5479, 0.6796, 0.6748], ["Zr", 0.9883, 0.4516, 0.685], ["O", 0.0991, 0.7641, 0.4507], ["Zr", 0.9686, 0.183, 0.5983], ["O", 0.9381, 0.7367, 0.7511], ["Al", 0.1532, 0.4272, 0.7642], ["O", 0.768, 0.9177, 0.337], ["O", 0.0245, 0.8794, 0.3888], ["O", 0.433, 0.4266, 0.5523], ["Al", 0.2146, 0.7193, 0.449], ["Zr", 0.6707, 0.4681, 0.4057], ["O", 0.1538, 0.4473, 0.6988], ["Al", 0.409, 0.3888, 0.7145], ["O", 0.7691, 0.1377, 0.3789], ["Al", 0.8681, 0.0799, 0.3601], ["O", 0.8478, 0.5397, 0.7968], ["O", 0.122, 0.6803, 0.5514], ["O", 0.6373, 0.7119, 0.3779], ["O", 0.2725, 0.3469, 0.3089], ["O", 0.7153, 0.5367, 0.5852], ["Al", 0.2936, 0.9295, 0.8034], ["O", 0.2652, 0.841, 0.6716], ["O", 0.4018, 0.2544, 0.7474], ["Al", 0.1706, 0.6696, 0.3437], ["O", 0.2289, 0.1829, 0.8251], ["O", 0.7624, 0.1532, 0.4839], ["O", 0.2851, 0.5321, 0.8035], ["O", 0.9289, 0.2813, 0.6437], ["O", 0.9274, 0.0255, 0.6493], ["O", 0.3185, 0.0843, 0.6637], ["O", 0.1027, 0.77, 0.3338], ["Zr", 0.438, 0.234, 0.8191], ["Zr", 0.41, 0.8458, 0.7199], ["Al", 0.1568, 0.2101, 0.7741], ["O", 0.4687, 0.0545, 0.5861], ["Zr", 0.6758, 0.8363, 0.7991], ["O", 0.8382, 0.6474, 0.3948], ["O", 0.784, 0.3794, 0.427], ["Al", 0.0057, 0.7139, 0.3934], ["Al", 0.3889, 0.0068, 0.4576], ["O", 0.8731, 0.0429, 0.5447], ["Al", 0.8145, 0.9579, 0.6968], ["O", 0.4682, 0.4087, 0.8411], ["Zr", 0.622, 0.1255, 0.5476], ["O", 0.365, 0.998, 0.742], ["Al", 0.0745, 0.8984, 0.3224], ["Zr", 0.3211, 0.71, 0.8264], ["O", 0.2863, 0.7537, 0.3905], ["O", 0.9089, 0.8228, 0.3091], ["Zr", 0.7681, 0.3522, 0.783], ["O", 0.1272, 0.1524, 0.4892], ["O", 0.3877, 0.2814, 0.472], ["O", 0.2975, 0.4895, 0.2147], ["O", 0.3124, 0.056, 0.414], ["O", 0.4708, 0.3401, 0.66], ["Zr", 0.4858, 0.1678, 0.7074], ["O", 0.0431, 0.258, 0.7839], ["Zr", 0.7559, 0.6166, 0.7502], ["O", 0.1516, 0.9072, 0.7646], ["H", 0.5872, 0.5501, 0.3163], ["H", 0.8837, 0.868, 0.2872], ["H", 0.5558, 0.4098, 0.3132], ["H", 0.2624, 0.4067, 0.2005], ["H", 0.6699, 0.3019, 0.8866], ["H", 0.657, 0.4205, 0.8745], ["H", 0.1915, 0.1037, 0.8423], ["H", 0.3163, 0.6177, 0.9099]]}, "definitions": "The barrier for holes is the channel's valence edge less the insulator's, and that for electrons is the insulator's conduction edge less the channel's. By our own rule, the glass's valence edge passes over one filled level for every 20 anions, which in oxides usually puts it 0.2 to 0.7 eV under the highest, and with nitrogen can put it further. Its conduction edge passes over up to as many empty levels that are spread over fewer than ten atoms.", "run_times": ["r²SCAN and HSE06 on the channel in our DFT code, 2 runs (3 to 12 atoms): 17 to 235 s each on 16 vCPUs (AMD EPYC, Intel Xeon).", "melt, quench and vibrations of the glass with PET-MAD, 6 runs (110 atoms): 1,083 to 4,447 s each on 4 vCPUs (AMD EPYC, Intel Xeon).", "r²SCAN relaxation of the glass in our DFT code, 6 runs (110 atoms): 102 to 348 s each on 16 vCPUs (AMD EPYC, Intel Xeon).", "levels of the glass in our DFT code, once with HSE06 and twice with dielectric-dependent PBE0, 6 runs (110 atoms): 188 to 1,112 s each on 16 vCPUs (AMD EPYC, Intel Xeon).", "melt and quench of the film with PET-MAD, 16 runs (166 atoms): 1,392 to 5,990 s each on 4 vCPUs (AMD EPYC, Intel Xeon).", "relaxation of the sheet on the film with PET-MAD and D3, 16 runs (202 atoms): 452 to 1,607 s each on 4 vCPUs (AMD EPYC).", "r²SCAN+rVV10 relaxation of the stack in our DFT code, 16 runs (202 atoms): 108 to 509 s each on 16 vCPUs (AMD EPYC, Intel Xeon)."]}